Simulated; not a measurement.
{"formula": "ZrFeP", "space_group": "Pnma", "property": "core-level shift in X-ray photoemission", "of": {"line": "P 2p", "reference": "CoP, in space group 62"}, "method": {"name": "r²SCAN without spin–orbit coupling, with a core electron lifted to the Fermi level on one atom in a supercell of 48 atoms, and the valence electrons relaxed (ΔSCF). Our own script subtracts the reference crystal's result", "program": "VASP 6.6.1", "known_error": "Our only tests on magnets were ten lines of Fe, Co, Ni, NiO, Co₃Sn₂S₂, CuBi₂O₄ and VN (to which r²SCAN gives moments), of which divalent Cu's lay 1.5 eV below the measured one, and the others from 0.7 below to 0.4 above, while in ionic oxides without moments most lines were about 1 eV too high."}, "notes": ["The spins were started in the crystal's antiferromagnetic order. The reference, CoP, is calculated with no moments allowed, so any shift includes what the moments themselves do.", "A positive shift is a higher binding energy than the reference's. The initial-state part is from the level's depth in the ground state, and the screening part is positive where the hole is screened less well than in the reference. Satellites, vibrations and surfaces are left out.", "The level's depth is from the crystal's own cell, and the screening part from two runs of the supercell with the same settings, with the hole and without. There the hole's atom is a species of its own, and the others may have softer PAW files.", "The reference was calculated at its measured structure.", "The remaining notes are on the crystal's structure and ground state.", "r²SCAN puts the magnetic metals Cr, Fe and Co too low in energy beside many of their compounds, so one that has been made can seem unstable, most of all where that element is among its competing phases.", "r²SCAN can give a metal moments that are too large, or that the real one lacks, and can choose the wrong order."], "structure": {"cell": {"a": 6.412, "b": 3.598, "c": 7.571}, "sites": [["Zr", "4c", 0.0304, 0.25, 0.173], ["Fe", "4c", 0.1326, 0.25, 0.5625], ["P", "4c", 0.2699, 0.25, 0.8754]], "relaxed_in": "r²SCAN", "starting_structure": "a calculated one from the Materials Project"}, "values": {"binding_energy_from_the_fermi_level_eV": 129.09, "binding_energy_shift_eV": -0.41, "initial_state_part_eV": -0.72, "screening_part_eV": 0.31, "counted_from": "the Fermi level", "reference_counted_from": "the Fermi level"}, "ground_state": {"method": "r²SCAN", "program": "our DFT code", "energy_above_hull_meV_per_atom": 22, "magnetic_order": "antiferromagnetic"}, "run_times": {"this_property": ["VASP, r²SCAN ground state with its core levels, 2 runs: 2.0 min (8 atoms, 924 k-points) and 16 min (12 atoms, 500 k-points, spin-polarised) on 16 vCPUs (AMD EPYC).", "VASP, r²SCAN ΔSCF core-level binding energy from a ground state and a core-hole run, 2 runs: 20 min (64 atoms, 3×3×3 k-mesh) and 3.2 h (48 atoms, 45 k-points, spin-polarised) on 16 vCPUs.", "Together these used 61 vCPU-hours.", "Its runs, timed or not, include those on its reference."]}}